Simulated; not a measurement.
{"material": "amorphous SiO₂/largely crystalline HfO₂ with an oxide layer of Ca", "family": "dipole layers between amorphous silica and largely crystalline hafnia", "design": {"dopant": "Ca", "codopant": null, "share": 50}, "added_cations_1e14_per_cm2": {"Ca": 7.26}, "method": "Learned potentials made this structure. NEP89 quenched the two films, and PET-MAD relaxed them, and then, with every mass set to 25 u, melted the middle of the stack at 5000 K, held it at 3200 K for 4.5 ps, cooled it to 1400 K in 9 ps and then to 100 K, and relaxed it. r²SCAN at 500 eV (PAW, Γ point, dipole correction) then relaxed it for up to 12 steps, towards 0.12 eV/Å. Atoms tagged 0 stayed where the potentials put them, and those tagged 2 moved as one body. The undoped stacks' and crystalline oxides' values were calculated beforehand in the DFT code, with the same PAW files. A threshold shift is the vacuum step of a blank, which is the same stack with a layer of HfO₂, less this stack's.", "check_against_measurements": "This method missed its check: for six elements, differences between mean shifts were 0.32 V off, where 0.25 was allowed and predicting no change gives 0.44. That supports a large change's direction, and not its size. The other quantities are unchecked. No measured shift was compared for Ca.", "limits": "There is no silicon channel, gate metal or fixed charge, and the layer was put at the interface by hand. The potentials have no explicit long-range electrostatics. PET-MAD's energies favour large dipoles more than r²SCAN's do, so it probably exaggerates differences between layers. The slab's free faces can set its gap. The melt's height is fixed by an assumed volume for each oxide, which the added thickness mostly repeats.", "note": "This is one small glass. Its step scatters from glass to glass by 0.6 to 1.2 V, depending on the layer, so only the mean of many is a prediction. A state's shares are as the DFT code divides it among the atoms, and another division would give other shares.", "zero_of_the_shifts": "The blank only adds HfO₂ to HfO₂, which should shift nothing, yet its vacuum step lies 0.26 ± 0.05 V from that of the stack with no layer, for an unknown cause. So the zero of these shifts is unsure by about that much, and those from the blank were mostly more negative than the measured ones.", "threshold_shift_of_all_cells_V": {"mean": -0.842, "standard_error": 0.079, "cells": 128, "mean_from_the_stack_with_no_layer": -0.578}, "r2SCAN": {"vacuum_step_hafnia_less_silica_eV": -1.094, "slab_gap_eV": 3.98, "highest_filled_state_shares": {"Si": 0.03, "O": 0.95, "Hf": 0.0, "Ca": 0.02}, "lowest_empty_state_shares": {"Si": 0.0, "O": 0.43, "Hf": 0.57, "Ca": 0.0}, "threshold_shift_V": -0.747, "largest_force_left_eV_per_angstrom": 0.1, "dopants": {"Ca": {"effective_coordination_number": 4.07, "oxygen_bond_angstrom": 2.311, "share_of_its_oxygens_on_Si": 0.63, "share_of_its_oxygens_on_Hf": 0.5}}, "Si_O_Si_bridges": 41, "oxygens_on_one_Si": 14, "O_O_bonds": 0}, "structure_from_the_learned_potentials": {"cell_angstrom": [10.5, 10.5, 29.0], "elements": "Si O O O O Si Si O O O Si O Si O O Si Si O Si Si O O O O O O O Si O O Si O O O O O O O Si O Si Si O O Si O Si O O O O Si O O O O Si O O O Si O O Si O O Si O O Si Si Si O O O O Hf O O Hf Hf O O O O O Hf O O O O O Hf O O O Hf O O O O O O Hf O O Hf Hf Hf O O O O O Hf O O Hf Hf Hf O O Hf O O Hf O O O O Hf Hf O O Hf O Hf O Hf Hf O Hf Hf O Ca Ca O Ca O Ca O Ca O Ca O Ca O O O Ca", "tags": "1111101001001000110101010100110100111100100110101001001000011110010110111121112112111211121211222122111121221212211111122222212121221122221222221111111111111111", "positions_angstrom": [[0.404, 5.741, 13.968], [6.767, 8.458, 14.793], [3.002, 8.736, 11.202], [8.985, 8.702, 13.452], [4.884, 4.599, 14.711], [1.683, 9.349, 6.074], [9.13, 6.924, 9.75], [3.358, 4.165, 8.67], [4.925, 0.256, 5.832], [0.578, 7.143, 13.174], [9.61, 0.079, 6.259], [5.833, 0.377, 8.299], [3.42, 1.873, 11.625], [0.012, 7.313, 8.951], [5.95, 8.423, 5.503], [5.747, 9.278, 8.569], [8.488, 2.783, 10.159], [10.05, 3.455, 10.331], [7.364, 8.308, 6.347], [5.592, 0.749, 13.557], [2.105, 6.207, 7.918], [9.531, 5.914, 10.981], [8.967, 1.576, 6.081], [0.434, 9.332, 11.886], [4.511, 8.769, 7.623], [5.371, 8.73, 10.044], [7.072, 8.589, 7.93], [4.584, 9.181, 6.029], [6.143, 2.106, 14.284], [4.944, 10.364, 14.81], [1.116, 0.447, 8.38], [4.689, 1.082, 12.3], [8.209, 4.13, 6.771], [3.106, 8.949, 5.351], [6.819, 10.334, 12.958], [2.164, 6.066, 17.989], [7.416, 3.856, 10.608], [4.922, 6.882, 12.023], [8.014, 2.541, 7.003], [8.266, 6.064, 8.671], [0.14, 8.702, 13.386], [0.682, 6.831, 7.546], [0.907, 7.991, 6.468], [2.236, 0.762, 11.93], [5.394, 8.971, 15.612], [1.533, 2.036, 8.365], [7.778, 9.586, 14.062], [8.243, 2.182, 8.575], [1.567, 5.182, 10.41], [2.145, 10.183, 7.386], [6.48, 2.259, 6.595], [1.842, 9.865, 11.256], [10.131, 0.107, 7.816], [10.202, 5.732, 6.89], [6.82, 3.558, 16.255], [7.892, 6.78, 6.178], [8.597, 5.654, 7.121], [3.987, 2.076, 7.405], [8.492, 9.428, 5.939], [8.325, 8.084, 10.43], [6.257, 3.747, 14.721], [3.728, 6.568, 9.817], [8.629, 1.508, 11.157], [5.31, 1.259, 7.036], [0.48, 10.253, 5.38], [3.563, 1.876, 9.986], [3.064, 2.584, 8.603], [1.158, 10.243, 9.806], [9.71, 5.837, 15.073], [2.675, 5.5, 9.238], [4.291, 7.736, 10.817], [0.153, 4.736, 11.096], [1.432, 0.678, 17.388], [3.161, 2.536, 19.372], [1.976, 9.285, 21.835], [9.283, 0.521, 17.8], [8.995, 1.57, 19.527], [5.5, 1.005, 18.189], [8.974, 9.285, 21.833], [2.019, 0.765, 19.385], [2.182, 7.309, 19.594], [3.726, 8.959, 23.648], [4.216, 7.852, 19.258], [8.258, 0.245, 15.012], [8.89, 2.918, 17.829], [1.972, 1.312, 21.633], [0.063, 2.173, 16.9], [0.423, 5.213, 20.05], [3.493, 5.408, 20.038], [5.475, 4.033, 21.833], [7.274, 2.7, 19.632], [8.976, 4.037, 21.837], [5.663, 9.531, 19.128], [1.061, 3.935, 17.297], [3.725, 1.266, 23.588], [0.224, 6.518, 23.598], [3.727, 10.398, 22.117], [0.513, 2.403, 19.386], [7.226, 6.517, 23.593], [1.976, 4.037, 21.832], [0.108, 7.771, 19.629], [7.25, 0.036, 20.001], [3.934, 0.066, 20.02], [5.225, 2.228, 19.636], [0.228, 3.707, 23.647], [6.783, 7.848, 19.677], [5.475, 7.813, 23.223], [0.224, 10.4, 22.118], [5.436, 6.22, 19.464], [7.224, 3.707, 23.649], [0.528, 7.899, 16.766], [0.224, 8.961, 23.647], [8.973, 1.313, 21.637], [1.707, 5.572, 14.96], [0.431, 5.89, 16.773], [6.202, 6.101, 17.532], [0.934, 9.514, 14.451], [7.363, 4.24, 18.134], [8.696, 7.0, 19.515], [8.974, 7.813, 23.224], [8.976, 6.564, 21.639], [3.727, 6.517, 23.595], [5.475, 2.561, 23.223], [5.473, 1.312, 21.637], [0.225, 1.267, 23.59], [1.789, 4.096, 19.213], [7.223, 8.958, 23.648], [2.022, 9.165, 18.725], [5.473, 6.56, 21.64], [8.663, 8.373, 18.037], [8.975, 2.562, 23.223], [1.974, 7.814, 23.227], [10.16, 2.38, 15.094], [7.36, 5.383, 19.965], [0.226, 5.152, 22.124], [5.476, 9.283, 21.831], [3.726, 5.151, 22.122], [7.226, 1.266, 23.594], [10.419, 9.282, 18.192], [7.226, 5.149, 22.122], [1.974, 6.564, 21.642], [1.975, 2.562, 23.219], [7.226, 10.4, 22.12], [3.725, 3.708, 23.647], [7.063, 5.606, 11.823], [2.292, 9.329, 16.076], [7.352, 4.314, 13.689], [3.453, 5.239, 13.076], [0.124, 0.007, 19.994], [7.903, 7.112, 16.324], [9.045, 5.737, 17.834], [7.209, 1.162, 16.695], [4.158, 7.964, 15.658], [9.192, 10.057, 10.352], [0.337, 4.612, 12.746], [4.1, 5.821, 16.425], [3.227, 3.314, 12.211], [5.362, 4.082, 18.766], [5.964, 9.27, 17.099], [8.733, 2.291, 13.454]]}, "structure_after_r2SCAN": {"cell_angstrom": [10.5, 10.5, 29.0], "elements": "Si O O O O Si Si O O O Si O Si O O Si Si O Si Si O O O O O O O Si O O Si O O O O O O O Si O Si Si O O Si O Si O O O O Si O O O O Si O O O Si O O Si O O Si O O Si Si Si O O O O Hf O O Hf Hf O O O O O Hf O O O O O Hf O O O Hf O O O O O O Hf O O Hf Hf Hf O O O O O Hf O O Hf Hf Hf O O Hf O O Hf O O O O Hf Hf O O Hf O Hf O Hf Hf O Hf Hf O Ca Ca O Ca O Ca O Ca O Ca O Ca O O O Ca", "tags": "1111101001001000110101010100110100111100100110101001001000011110010110111121112112111211121211222122111121221212211111122222212121221122221222221111111111111111", "positions_angstrom": [[0.516, 5.594, 13.81], [6.923, 8.266, 14.565], [3.044, 8.722, 11.164], [9.123, 8.446, 13.332], [5.04, 4.384, 14.611], [1.683, 9.349, 6.074], [9.126, 6.932, 9.74], [3.358, 4.165, 8.67], [4.925, 0.256, 5.832], [0.751, 6.98, 12.998], [9.61, 0.079, 6.259], [5.833, 0.377, 8.299], [3.5, 1.81, 11.592], [0.012, 7.313, 8.951], [5.95, 8.423, 5.503], [5.747, 9.278, 8.569], [8.48, 2.788, 10.123], [10.024, 3.484, 10.179], [7.364, 8.308, 6.347], [5.759, 0.588, 13.368], [2.105, 6.207, 7.918], [9.521, 5.911, 10.963], [8.967, 1.576, 6.081], [0.488, 9.255, 11.809], [4.511, 8.769, 7.623], [5.391, 8.711, 10.035], [7.072, 8.589, 7.93], [4.584, 9.181, 6.029], [6.333, 1.933, 14.101], [5.104, 10.168, 14.599], [1.116, 0.447, 8.38], [4.798, 0.986, 12.17], [8.209, 4.13, 6.771], [3.106, 8.949, 5.351], [6.944, 10.136, 12.728], [2.449, 5.907, 17.778], [7.398, 3.842, 10.571], [4.973, 6.877, 12.018], [8.014, 2.541, 7.003], [8.266, 6.064, 8.671], [0.269, 8.52, 13.264], [0.682, 6.831, 7.546], [0.907, 7.991, 6.468], [2.302, 0.721, 11.939], [5.582, 8.782, 15.404], [1.533, 2.036, 8.365], [7.919, 9.398, 13.832], [8.243, 2.182, 8.575], [1.555, 5.171, 10.377], [2.145, 10.183, 7.386], [6.48, 2.259, 6.595], [1.889, 9.847, 11.231], [10.131, 0.107, 7.816], [10.202, 5.732, 6.89], [7.062, 3.346, 16.076], [7.892, 6.78, 6.178], [8.597, 5.654, 7.121], [3.987, 2.076, 7.405], [8.492, 9.428, 5.939], [8.326, 8.096, 10.411], [6.429, 3.565, 14.578], [3.748, 6.536, 9.832], [8.69, 1.523, 11.119], [5.31, 1.259, 7.036], [0.48, 10.253, 5.38], [3.574, 1.835, 9.954], [3.064, 2.584, 8.603], [1.178, 10.271, 9.808], [9.865, 5.729, 14.94], [2.675, 5.5, 9.238], [4.326, 7.715, 10.813], [0.129, 4.714, 11.007], [1.74, 0.522, 17.15], [3.466, 2.375, 19.114], [2.29, 9.144, 21.603], [9.587, 0.376, 17.563], [9.273, 1.408, 19.303], [5.824, 0.854, 17.969], [9.288, 9.144, 21.601], [2.326, 0.607, 19.141], [2.483, 7.159, 19.365], [4.04, 8.818, 23.416], [4.524, 7.7, 19.022], [8.425, 0.072, 14.748], [9.198, 2.779, 17.641], [2.286, 1.171, 21.401], [0.365, 2.029, 16.71], [0.722, 5.062, 19.817], [3.799, 5.262, 19.81], [5.789, 3.892, 21.601], [7.562, 2.555, 19.42], [9.29, 3.896, 21.605], [5.959, 9.37, 18.908], [1.375, 3.783, 17.088], [4.039, 1.125, 23.356], [0.538, 6.377, 23.366], [4.041, 10.256, 21.885], [0.831, 2.236, 19.151], [7.539, 6.376, 23.361], [2.29, 3.895, 21.6], [0.409, 7.62, 19.419], [7.575, -0.11, 19.766], [4.246, -0.086, 19.787], [5.523, 2.08, 19.407], [0.542, 3.566, 23.415], [7.085, 7.699, 19.459], [5.789, 7.671, 22.991], [0.538, 10.258, 21.886], [5.747, 6.072, 19.25], [7.538, 3.566, 23.417], [0.811, 7.712, 16.586], [0.538, 8.819, 23.414], [9.287, 1.172, 21.405], [1.846, 5.383, 14.747], [0.685, 5.719, 16.599], [6.514, 5.951, 17.314], [1.074, 9.316, 14.334], [7.662, 4.085, 17.92], [9.002, 6.849, 19.3], [9.288, 7.672, 22.992], [9.29, 6.423, 21.407], [4.04, 6.375, 23.363], [5.788, 2.42, 22.991], [5.787, 1.171, 21.405], [0.539, 1.125, 23.358], [2.096, 3.935, 19.004], [7.537, 8.817, 23.416], [2.327, 9.006, 18.48], [5.787, 6.419, 21.408], [8.95, 8.234, 17.826], [9.289, 2.42, 22.991], [2.288, 7.673, 22.995], [10.347, 2.3, 14.95], [7.664, 5.234, 19.747], [0.539, 5.01, 21.892], [5.79, 9.142, 21.599], [4.04, 5.009, 21.89], [7.54, 1.124, 23.362], [10.709, 9.124, 17.978], [7.54, 5.008, 21.89], [2.288, 6.423, 21.41], [2.289, 2.42, 22.987], [7.54, 10.258, 21.888], [4.039, 3.566, 23.415], [7.118, 5.588, 11.794], [2.542, 9.156, 15.873], [7.491, 4.198, 13.557], [3.596, 5.171, 13.048], [0.427, -0.148, 19.76], [8.176, 7.002, 16.112], [9.323, 5.584, 17.635], [7.511, 1.009, 16.484], [4.367, 7.751, 15.46], [9.211, 10.053, 10.336], [0.302, 4.456, 12.629], [4.395, 5.626, 16.344], [3.332, 3.251, 12.178], [5.648, 3.94, 18.535], [6.188, 9.084, 16.875], [8.916, 2.255, 13.34]]}, "run_times": ["melt and quench of 2 cells with the learned potential PET-MAD, 64 runs (160 atoms): 2,224 to 5,007 s each on 4 vCPUs (AMD EPYC, Intel Xeon).", "r²SCAN relaxation, 128 runs (160 atoms): 94 to 841 s each on 16 vCPUs (AMD EPYC, Intel Xeon).", "HSE06 single point, 4 runs (160 atoms): 440 to 697 s each on 16 vCPUs (AMD EPYC, Intel Xeon)."]}